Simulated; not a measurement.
{"formula": "K2U3Te4O18", "space_group": "P-1", "property": "spin–orbit splittings at the band edges", "method": {"name": "r²SCAN with spin–orbit coupling", "program": "dft", "known_error": "In our tests on 11 semiconductors with no atom heavier than tellurium, r²SCAN's split-off energies were typically 5% under the measured ones (in Carrier and Wei, arXiv:cond-mat/0403409), while its gaps are usually too narrow, and its spin splittings have had only one test against measurement (Sakano et al., arXiv:1205.3005)."}, "notes": ["The bands, and so the gap, were made self-consistent with spin–orbit coupling, with no atom moved.", "The crystal has an inversion, which with time reversal keeps every level twofold, so no band's spins are split.", "Coordinates of k are in the reciprocal axes of the conventional cell.", "The remaining notes are on the crystal's structure and ground state.", "The measured crystal that matches it was made under high pressure, and may be only metastable at normal pressure.", "Where empty 5f levels set the gap, that in r²SCAN can be far narrower than a hybrid functional's, and we haven't tested it against measurement.", "With spin–orbit coupling a gap in r²SCAN is usually too narrow, so it needn't be nearer the real one than the gap without."], "values": {"r²SCAN_gap_without_the_coupling_eV": 2.22, "r²SCAN_gap_with_the_coupling_eV": 1.85, "valence_top_at": "Γ", "conduction_bottom_at": "zone-boundary point k = (0, 0.5, 0)", "valence_spin_splitting_meV": 0, "valence_spin_splitting_coefficient_α_eV_Å": 0, "conduction_spin_splitting_meV": 0, "conduction_spin_splitting_coefficient_α_eV_Å": 0}, "structure": {"cell": {"a": 6.879, "b": 7.032, "c": 9.505, "alpha": 73.39, "beta": 80.78, "gamma": 81.97}, "sites": [["K", "2i", 0.4296, 0.2122, 0.1344], ["U", "1a", 0, 0, 0], ["U", "2i", 0.1269, 0.5413, 0.8037], ["Te", "2i", 0.2021, 0.1206, 0.5982], ["Te", "2i", 0.3279, 0.6949, 0.3739], ["O", "2i", 0.0097, 0.3045, 0.0166], ["O", "2i", 0.1071, 0.399, 0.2738], ["O", "2i", 0.104, 0.8785, 0.4001], ["O", "2i", 0.1343, 0.2149, 0.769], ["O", "2i", 0.2171, 0.8605, 0.7174], ["O", "2i", 0.2494, 0.9332, 0.0543], ["O", "2i", 0.3031, 0.5329, 0.5694], ["O", "2i", 0.3662, 0.477, 0.8733], ["O", "2i", 0.4899, 0.887, 0.3797]], "relaxed_in": "r²SCAN", "starting_structure": "a measured one from the Crystallography Open Database"}, "ground_state": {"method": "r²SCAN", "program": "dft", "energy_above_hull_meV_per_atom": 0, "magnetic_order": "none"}, "notes_on_the_results": {"notes": ["Without the coupling, neither edge is a threefold level that lies clear of the other bands, so no split-off energy is given."]}, "run_times": {"this_property": ["r²SCAN+SOC single point with band energies (27 atoms, 24 k-points, with a search for the band edges over many further k-points): 31 min on 16 vCPUs (AMD EPYC)."]}}